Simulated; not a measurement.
{"material": "Al0.75Sc0.25N with La on 16.7% of the cation sites, as a (0001) film at -3% biaxial strain", "wanted": "its permittivity, stiffness and piezoelectric constants", "series": ["Wurtzites with 8 La on cation sites, in a cell of 48 formula units, as a film at -3% strain: the host changes", "Al0.75Sc0.25N with 8 X on cation sites, in a cell of 48 formula units, as a film at -3% strain: the element X changes", "Al0.75Sc0.25N with n La on cation sites, in a cell of 48 formula units, as a film at -3% strain: the number n changes", "Al0.75Sc0.25N with 8 La on cation sites, in a cell of 48 formula units, as a film: the strain changes"], "method": "Plane-wave PAW DFT in our DFT code, at 0 K, in a neutral periodic cell of 48 formula units, Al28Sc12La8N48, with a smooth cutoff centred at 570 eV (510 in HSE06). Structures were searched with the learned potential PET-MAD, and relaxed on the forces of r²SCAN+rVV10. The cations are in one fixed quasi-random arrangement. The film is a bulk cell with no surfaces, whose plane is held at this strain from the same composition's stress-free wurtzite phase (positive is tensile). Its height is free. Values in r²SCAN, PBEsol and LDA are each relaxed again in that functional, on its own lattice. Gaps are between the last filled and the first empty level on four k-points that include Γ, after a search for lower electronic states, and HSE06's are on the r²SCAN+rVV10 structures. Optical permittivities and Born charges are by perturbation theory, on k-points that our DFT code refines. The ions' harmonic response, the stiffness and the Berry phases are by finite differences on the k-point (¼, ¼, ¼).", "definitions": "Permittivities are relative and at fixed strain, stiffnesses are at fixed field, and piezoelectric constants are the proper ones. All are those of one domain, with no part from moving walls, hopping defects or a change of phase. Axis 3 is c, from a cation to the anion that it bonds along c, and the tensors are averaged about it. d33f = e33/C33 and e31f = e31 − e33·C13/C33 are a clamped film's, kt² = e33²/(e33² + ε₀·ε33·C33), and the sound speed is the longitudinal one at open circuit. Stiffnesses are the slopes of the stress in the strained state, and C13 is that of σ3. The effective polar frequency is that at which one vibration with all the Born charges' strength would give the ions' part of the permittivity. The shifts are means along axis 3, for a field or a strain along it, and linearity is tested only there. Coordinations are Hoppe's effective ones.", "known_errors": ["Mean errors of r²SCAN+rVV10 against measurements at room temperature, with marks that were set beforehand: undoped wurtzites' stiffness, 5% on 15 values (mark 10%); undoped wurtzites' piezoelectric constants, 17% on 6 values (mark 20%); undoped wurtzites' static permittivity, 8% on 5 values (mark 15%); AlScN's stiffness, 5% on 14 values (mark 10%) and 8% on 6 changes with doping (mark 50%); AlScN's piezoelectric constants e, 10% on 11 values (mark 20%) and 22% on 2 changes with doping (mark 50%); AlScN's piezoelectric constants d, 13% on 7 values (mark 30%); d33 in wurtzite alloys other than AlScN, 57% on 4 values (mark 30%), which misses; their gain in d33, 37% on 6 changes with doping (mark 50%); AlN alloys' coupling, 36% on 7 values (mark 30%) and 65% on 2 changes with doping (mark 50%), which misses; AlN alloys' sound speed, 6% on 5 values (mark 7%) and 20% on 3 changes with doping (mark 50%); AlN alloys' static permittivity, 19% on 8 values (mark 20%); wurtzites' optical permittivity, 12% on 11 values (mark 10%) and 37% on 5 changes with doping (mark 50%), which misses.", "For AlN and its alloys alone, the sizes were off by these amounts: static permittivity −35 to +15% (9 values); constants e −13 to +24% (14 values); constants d −22 to +28% (9 values); coupling −4 to +94% (7 values); stiffness −16 to +14% (19 values); optical permittivity −6 to −3% (3 values).", "Most alloys' measured values are films' or resonators', and laboratories differ by up to about half, so that error may not all be the method's. Strained films, GaN's piezoelectric constants and hosts other than AlN, GaN and ZnO weren't checked against measurements.", "Against denser k-meshes, in three alloys, the semilocal permittivities, stiffnesses and e33 moved by 0.2% at most, and the shears' e by under 2%.", "In 8 polar cells VASP, along our DFT code's patterns of shifts, differed on average by 12.6% in the ions' part of ε33, 1.2% in e33 and 0.3% in C33.", "In 12 nitride alloys, the standard deviation between two or three quasi-random arrangements was 0 to 8% in e33, 1 to 12% in d33f and 0 to 5% in ε33."], "phases": {"wurtzite": {"static_permittivity_33": {"r²SCAN+rVV10": 15.19, "r²SCAN": 15.35, "PBEsol": 16.08, "LDA": 15.82}, "static_permittivity_11": {"r²SCAN+rVV10": 13.04, "r²SCAN": 12.92, "PBEsol": 13.93, "LDA": 13.98}, "optical_permittivity_33": {"r²SCAN+rVV10": 5.86, "r²SCAN": 5.82, "PBEsol": 6.45, "LDA": 6.43}, "optical_permittivity_11": {"r²SCAN+rVV10": 5.73, "r²SCAN": 5.69, "PBEsol": 6.31, "LDA": 6.3}, "e33_C_per_m2": {"r²SCAN+rVV10": 1.16, "r²SCAN": 1.14, "PBEsol": 1.25, "LDA": 1.29}, "e31_C_per_m2": {"r²SCAN+rVV10": -0.83, "r²SCAN": -0.79, "PBEsol": -0.87, "LDA": -0.91}, "e15_C_per_m2": {"r²SCAN+rVV10": -0.87, "r²SCAN": -0.82, "PBEsol": -0.91, "LDA": -0.98}, "d33f_pm_per_V": {"r²SCAN+rVV10": 4.39, "r²SCAN": 4.37, "PBEsol": 5.04, "LDA": 4.95}, "e31f_C_per_m2": {"r²SCAN+rVV10": -1.33, "r²SCAN": -1.28, "PBEsol": -1.43, "LDA": -1.5}, "thickness_coupling_kt2_percent": {"r²SCAN+rVV10": 3.7, "r²SCAN": 3.5, "PBEsol": 4.2, "LDA": 4.4}, "C33_GPa": {"r²SCAN+rVV10": 265, "r²SCAN": 261, "PBEsol": 249, "LDA": 261}, "C11_GPa": {"r²SCAN+rVV10": 224, "r²SCAN": 227, "PBEsol": 208, "LDA": 212}, "C12_GPa": {"r²SCAN+rVV10": 142, "r²SCAN": 140, "PBEsol": 134, "LDA": 139}, "C13_GPa": {"r²SCAN+rVV10": 114, "r²SCAN": 112, "PBEsol": 112, "LDA": 118}, "C44_GPa": {"r²SCAN+rVV10": 48, "r²SCAN": 50, "PBEsol": 43, "LDA": 43}, "sound_speed_along_c_km_per_s": {"r²SCAN+rVV10": 7.99, "r²SCAN": 7.95, "PBEsol": 7.76, "LDA": 7.86}, "gap_eV": {"r²SCAN+rVV10": 2.52, "r²SCAN": 2.55, "PBEsol": 2.09, "LDA": 2.12, "HSE06": 3.29}, "lattice_constants_A": {"r²SCAN+rVV10": [3.263, 5.363], "r²SCAN": [3.269, 5.374], "PBEsol": [3.266, 5.349], "LDA": [3.24, 5.303]}, "what_explains_them_in_r²SCAN+rVV10": {"c_over_a": 1.644, "mean_u": 0.3798, "least_and_most_buckling_of_a_column_A": [0.29, 0.85], "volume_per_cation_site_A3": 24.72, "density_g_per_cm3": 4.308, "by_element": {"Al": {"coordination": 3.9, "bond_A": 1.904, "bader_charge_e": 2.48, "born_charge_11_33_e": [2.65, 2.75], "shift_against_N_pm_per_MV_per_cm": 0.32, "shift_against_N_pm_per_percent_of_strain": 0.44}, "La": {"coordination": 4.0, "bond_A": 2.329, "bader_charge_e": 1.78, "born_charge_11_33_e": [3.9, 4.01], "shift_against_N_pm_per_MV_per_cm": 0.48, "shift_against_N_pm_per_percent_of_strain": 1.58}, "Sc": {"coordination": 4.0, "bond_A": 2.088, "bader_charge_e": 1.87, "born_charge_11_33_e": [3.16, 3.25], "shift_against_N_pm_per_MV_per_cm": 0.49, "shift_against_N_pm_per_percent_of_strain": 1.7}, "N": {"coordination": 3.3, "bond_A": 1.951, "bader_charge_e": -2.21, "born_charge_11_33_e": [-2.98, -3.09]}}, "mean_stress_in_the_plane_GPa": -7.4, "effective_polar_frequency_11_33_per_cm": [487, 446], "ions'_part_of_the_permittivity_33": {"linear": 9.34, "between fields of ±1 MV/cm": 9.32}, "with_the_ions_clamped": {"e33_C_per_m2": -0.79, "C33_GPa": 365}, "ions'_part_of_e33_C_per_m2": {"linear": 1.95, "between strains of ±0.5%": 1.95}}}}, "changes": {"from": "Al0.75Sc0.25N with La on 16.7% of the cation sites, as a (0001) film at 0% biaxial strain", "the wurtzite phase's static permittivity along c": {"r²SCAN+rVV10": -0.85, "r²SCAN": -0.86, "PBEsol": -0.93, "LDA": -0.87, "methods_agree_on_the_sign": "yes"}, "the wurtzite phase's e33, in C/m²": {"r²SCAN+rVV10": -0.83, "r²SCAN": -0.79, "PBEsol": -0.91, "LDA": -0.98, "methods_agree_on_the_sign": "yes"}, "the wurtzite phase's d33 with its plane clamped, in pm/V": {"r²SCAN+rVV10": -4.85, "r²SCAN": -4.64, "PBEsol": -6.03, "LDA": -6.3, "methods_agree_on_the_sign": "yes"}, "the wurtzite phase's thickness coupling kt², in %": {"r²SCAN+rVV10": -7.8, "r²SCAN": -7.3, "PBEsol": -9.5, "LDA": -10.3, "methods_agree_on_the_sign": "yes"}, "the wurtzite phase's C33, in GPa": {"r²SCAN+rVV10": 50, "r²SCAN": 46, "PBEsol": 54, "LDA": 59, "methods_agree_on_the_sign": "yes"}}, "r²SCAN+rVV10_structure_of_the_wurtzite_phase": {"cell_A": [[9.788, 0.0, 0.0], [0.0, 11.303, 0.0], [0.0, 0.0, 10.725]], "fractional_positions": {"Al": "0.0064 0.9996 0.0030; 0.1661 0.2393 0.0222; 0.9980 0.1587 0.2451; 0.1679 0.4153 0.2198; 0.9949 0.0044 0.4926; 0.9990 0.1467 0.7489; 0.0055 0.4915 0.0175; 0.1675 0.9297 0.2511; 0.0023 0.5144 0.5082; 0.1521 0.7643 0.5181; 0.9993 0.6740 0.7575; 0.1598 0.9201 0.7482; 0.3479 0.1653 0.2502; 0.4988 0.4081 0.2617; 0.5159 0.2510 0.4861; 0.3422 0.4992 0.0173; 0.4952 0.7528 0.0120; 0.5039 0.9272 0.2468; 0.4819 0.7517 0.4893; 0.4921 0.9157 0.7557; 0.8550 0.2385 0.9988; 0.6708 0.1723 0.2375; 0.8374 0.2462 0.4947; 0.6745 0.1563 0.7552; 0.8411 0.7565 0.0159; 0.8351 0.9335 0.2418; 0.6493 0.4951 0.4823; 0.8463 0.9186 0.7725", "La": "0.1759 0.2621 0.4798; 0.1645 0.4136 0.7878; 0.0205 0.6715 0.2620; 0.6617 0.0216 0.5098; 0.8261 0.4024 0.7281; 0.6801 0.4743 0.0117; 0.7996 0.7567 0.5110; 0.6516 0.6725 0.7790", "Sc": "0.1695 0.7503 0.9824; 0.3243 0.9896 0.0087; 0.4933 0.2497 0.9950; 0.3343 0.9864 0.4878; 0.3348 0.1547 0.7503; 0.4877 0.4071 0.7172; 0.3404 0.6856 0.2487; 0.3259 0.5184 0.4726; 0.3334 0.6720 0.7336; 0.6691 0.9982 0.9816; 0.8409 0.3947 0.2735; 0.6602 0.6728 0.2296", "N": "0.0078 0.0035 0.1826; 0.1714 0.2401 0.2065; 0.9811 0.1604 0.4222; 0.1435 0.4531 0.4037; 0.9971 0.9920 0.6830; 0.1542 0.2270 0.6975; 0.0093 0.1576 0.9395; 0.1774 0.4109 0.0112; 0.9929 0.4829 0.1861; 0.1909 0.7850 0.1669; 0.0025 0.6745 0.4755; 0.1462 0.9174 0.4332; 0.0049 0.5253 0.6829; 0.1549 0.7608 0.7012; 0.9889 0.6508 0.9487; 0.1533 0.9234 0.9236; 0.3353 0.0064 0.2069; 0.5021 0.2532 0.1897; 0.3752 0.1556 0.4264; 0.4925 0.4050 0.4382; 0.3299 0.9859 0.6912; 0.5226 0.2259 0.6676; 0.3194 0.1632 0.9484; 0.4667 0.4142 0.9154; 0.3473 0.4988 0.1987; 0.4966 0.7760 0.1806; 0.3084 0.6983 0.4468; 0.5024 0.8996 0.4183; 0.3250 0.5049 0.6618; 0.4926 0.7756 0.6630; 0.3520 0.6547 0.9421; 0.4894 0.8988 0.9309; 0.6635 0.0104 0.1908; 0.8399 0.2316 0.1745; 0.6799 0.2054 0.4100; 0.8396 0.4193 0.4732; 0.6687 0.9898 0.7457; 0.8340 0.2017 0.6667; 0.6836 0.1848 0.9292; 0.8848 0.3923 0.9415; 0.6658 0.4810 0.2234; 0.8314 0.7751 0.1922; 0.6122 0.6479 0.4230; 0.8460 0.9349 0.4164; 0.6417 0.5060 0.6576; 0.8477 0.7631 0.7280; 0.6695 0.6800 0.0016; 0.8529 0.9138 0.9506"}}, "run_times": ["one phase's search with PET-MAD, and its r²SCAN+rVV10 relaxations in our DFT code, 2 runs (96 atoms): 244 to 362 s each on 4 vCPUs (AMD EPYC).", "one phase's r²SCAN+rVV10 relaxations in our DFT code as a clamped film, with starts and steps from PET-MAD (96 atoms): 164 s on 8 vCPUs (Intel Xeon).", "r²SCAN+rVV10 relaxations and responses to fields and strains, for 1 phase, in our DFT code (96 atoms): 1,746 s on 16 vCPUs (AMD EPYC).", "the phases relaxed again in r²SCAN, in our DFT code, with steps from PET-MAD (96 atoms): 218 s on 8 vCPUs (Intel Xeon).", "r²SCAN relaxations and responses to fields and strains, for 1 phase, in our DFT code (96 atoms): 660 s on 16 vCPUs (AMD EPYC).", "the phases relaxed again in PBEsol, in our DFT code, with steps from PET-MAD (96 atoms): 186 s on 8 vCPUs (Intel Xeon).", "PBEsol relaxations and responses to fields and strains, for 1 phase, in our DFT code (96 atoms): 544 s on 16 vCPUs (AMD EPYC).", "the phases relaxed again in LDA, in our DFT code, with steps from PET-MAD (96 atoms): 267 s on 8 vCPUs (Intel Xeon).", "LDA relaxations and responses to fields and strains, for 1 phase, in our DFT code (96 atoms): 374 s on 16 vCPUs (AMD EPYC).", "HSE06 single points in our DFT code, with a search for lower electronic states (96 atoms): 297 s on 16 vCPUs (Intel Xeon 6975P-C)."]}